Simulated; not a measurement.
{"formula": "PdMo(NH3)4O4", "space_group": "I4_1/amd", "property": "spin–orbit splittings at the band edges", "method": {"name": "r²SCAN with spin–orbit coupling", "program": "dft", "known_error": "In our tests on 11 semiconductors with no atom heavier than tellurium, r²SCAN's split-off energies were typically 5% under the measured ones (in Carrier and Wei, arXiv:cond-mat/0403409), while its gaps are usually too narrow, and its spin splittings have had only one test against measurement (Sakano et al., arXiv:1205.3005)."}, "notes": ["The bands, and so the gap, were made self-consistent with spin–orbit coupling, with no atom moved.", "The crystal has an inversion, which with time reversal keeps every level twofold, so no band's spins are split.", "Coordinates of k are in the reciprocal axes of the conventional cell.", "The remaining notes are on the crystal's structure and ground state.", "In a crystal of molecules, the gap in r²SCAN+rVV10 was typically 35 to 45% narrower than by G₀W₀ in our tests."], "structure": {"origin_choice": 2, "cell": {"a": 7.394, "c": 15.436}, "sites": [["Pd", "4a", 0, 0.75, 0.125], ["Mo", "4b", 0, 0.25, 0.375], ["O", "16h", 0, 0.0538, 0.3094], ["N", "16h", 0, 0.0264, 0.1254], ["H", "16h", 0, 0.0614, 0.19], ["H", "32i", 0.1113, 0.0835, 0.0968]], "relaxed_in": "r²SCAN+rVV10", "starting_structure": "a calculated one from the Materials Project"}, "values": {"r²SCAN_gap_without_the_coupling_eV": 3.49, "r²SCAN_gap_with_the_coupling_eV": 3.44, "valence_top_at": "near k = (0.25, 0.25, 0)", "conduction_bottom_at": "Γ", "valence_spin_splitting_meV": 0, "valence_spin_splitting_coefficient_α_eV_Å": 0, "conduction_spin_splitting_meV": 0, "conduction_spin_splitting_coefficient_α_eV_Å": 0}, "ground_state": {"method": "r²SCAN+rVV10", "program": "dft", "energy_above_hull_meV_per_atom": 0, "magnetic_order": "none"}, "notes_on_the_results": {"notes": ["Without the coupling, neither edge is a threefold level that lies clear of the other bands, so no split-off energy is given."]}, "run_times": {"this_property": ["r²SCAN single point (44 atoms, 3×3×3 k-mesh): 14 s on 4 vCPUs (AMD EPYC).", "r²SCAN single point (44 atoms, 5×5×5 k-mesh): 8 s on 16 vCPUs (AMD EPYC).", "r²SCAN single point with band energies, 3 runs (44 atoms, 3×3×3 k-mesh): from 7 s (bands at 10 k-points) to 11 s (bands at 41 k-points) on 16 vCPUs (AMD EPYC), summing to 27 s.", "r²SCAN single point with band energies (44 atoms, 3×3×3 k-mesh, bands at 5 k-points): 15 s on 4 vCPUs (AMD EPYC).", "r²SCAN+SOC single point with band energies (44 atoms, 3×3×3 k-mesh, with a search for the band edges over many further k-points): 18 s on 16 vCPUs (AMD EPYC).", "Together these used 16 vCPU-minutes."]}}